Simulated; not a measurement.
{"formula": "BaMg5Pd2", "space_group": "Immm", "property": "plasma frequency and Fermi velocity", "method": {"name": "r²SCAN", "program": "The DFT code and BoltzTraP2 26.3.1", "known_error": "In our tests on 28 metals, its plasma frequencies missed the measured ones by 13% in the median and were mostly too high, most of all in the magnets Fe and FeSn, at 1.7 and 2.6 times the measured."}, "notes": ["BoltzTraP2 interpolated the bands from 1319 irreducible k-points. The sums over the Fermi surface are at 300 K, without spin–orbit coupling. The plasma frequency is Drude's, unscreened. All electrons are taken to have one mean free path λ, which isn't calculated. Correlations that make electrons heavier are left out."], "values": {"plasma_frequency_eV": 4.83, "rms_fermi_velocity_1e5_m_per_s": 6.29, "resistivity_times_mean_free_path_1e-16_ohm_m2": 14.6, "lowest_plasma_frequency_eV": 4.49, "highest_plasma_frequency_eV": 5.31, "resistivity_times_mean_free_path_along_best_axis_1e-16_ohm_m2": 12.1, "resistivity_times_mean_free_path_along_worst_axis_1e-16_ohm_m2": 16.8}, "structure": {"cell": {"a": 4.392, "b": 8.201, "c": 10.62}, "sites": [["Ba", "2a", 0, 0, 0], ["Mg", "2d", 0.5, 0, 0.5], ["Mg", "8l", 0, 0.1831, 0.3336], ["Pd", "4j", 0.5, 0, 0.2551]], "relaxed_in": "r²SCAN", "starting_structure": "a calculated one from the Alexandria database"}, "ground_state": {"method": "r²SCAN", "program": "dft", "energy_above_hull_meV_per_atom": 10, "magnetic_order": "none"}, "notes_on_the_results": {"notes": ["The plasma frequency is 5.31 eV along a, 4.63 along b and 4.49 along c, with a root mean square of 4.83. On their own k-mesh, these sums have 0.54 states per eV and atom at the Fermi level.", "The resistivity times λ is 12.1 × 10⁻¹⁶ Ω m² along a, 15.7 along b and 16.8 along c, with a harmonic mean of 14.6."]}, "run_times": {"this_property": ["r²SCAN single point with band energies (8 atoms, 288 k-points, bands at 78 k-points): 22 s on 4 vCPUs (AMD EPYC).", "r²SCAN single point with band energies, 6 runs (8 atoms, 288 k-points): from 11 s (bands at 192 k-points) to 26 s (bands at 1,319 k-points) on 16 vCPUs (AMD EPYC), summing to 1.8 min.", "BoltzTraP2, band interpolation and Boltzmann transport, 4 runs (8 atoms, 6 bands): from 7 s (78 irreducible k-points) to 19 s (1,319 irreducible k-points) on 4 vCPUs, summing to 47 s.", "Together these used 33 vCPU-minutes."]}}